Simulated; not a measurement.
{"formula": "Sc3Zn8Al", "space_group": "R3m", "property": "Bader charges", "method": {"name": "r²SCAN, with Bader's analysis of the density", "program": "our DFT code", "known_error": "In our tests on over 100 crystals, our DFT code's and VASP's mean charges of an element differed by 0.01 e in the median, and by about 0.3 e at most, in perchlorates, where our DFT code's match a calculation with all the electrons."}, "notes": ["Sites are numbered by element in the order of the structure's list, and are given only where an element's atoms differ by 0.05 e or more.", "A Bader charge is not an oxidation state: in a salt it's usually smaller, and in an alloy it also counts how the atoms share the space.", "Our own script averages the atoms' charges, and gives any maximum of the density on a bond between two like atoms of a non-metal or metalloid to those atoms.", "Electrons between the atoms, as in an electride, count as an atom's unless the density has a maximum there."], "caution": "The crystal's structure or ground state is in some doubt; see the notes after the results.", "values": {"mean_charges_e": {"Sc": 1.44, "Zn": -0.57, "Al": 0.23}, "charges_of_unlike_sites_e": {"Sc1": 1.47, "Sc2": 1.41, "Sc3": 1.44, "Zn1": -0.43, "Zn2": -0.64, "Zn3": -0.62, "Zn4": -0.54}, "mean_basin_volumes_Å3": {"Sc": 12.3, "Zn": 17.4, "Al": 17.9}}, "structure": {"cell": {"a": 5.175, "c": 25.111}, "sites": [["Sc", "3a", 0, 0, 0], ["Sc", "3a", 0, 0, 0.1258], ["Sc", "3a", 0, 0, 0.5051], ["Zn", "3a", 0, 0, 0.3151], ["Zn", "3a", 0, 0, 0.8136], ["Zn", "9b", 0.1655, 0.8345, 0.3975], ["Zn", "9b", 0.1662, 0.8338, 0.8973], ["Al", "3a", 0, 0, 0.6292]], "relaxed_in": "r²SCAN", "starting_structure": "a calculated one from the Alexandria database"}, "ground_state": {"method": "r²SCAN", "program": "our DFT code", "energy_above_hull_meV_per_atom": 83, "magnetic_order": "ferromagnetic", "kind_of_order_is_decided_in_this_method": false}, "notes_on_the_results": {"notes": ["The remaining notes are on the crystal's structure and ground state.", "The magnetic order is undecided, since a rougher run with opposed spins, which are slight within the atomic spheres, ended near or below parallel spins and wasn't followed up. DFT often gives a metal weak moments that the real one lacks, so this one's may not be real."]}, "run_times": {"this_property": ["Our DFT code, r²SCAN single point with Bader charges (12 atoms, 500 k-points, spin-polarised): 65 s on 16 vCPUs (Intel Xeon)."]}}